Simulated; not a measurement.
{"formula": "Tl", "space_group": "P6_3/mmc", "property": "the elastic constants, and the bulk, shear and Young's moduli", "method": {"name": "small strains, starting from the crystal as relaxed in r²SCAN+rVV10", "program": "our DFT code", "run_in": "r²SCAN+rVV10", "as_run": ["Our DFT code strained the relaxed crystal, in r²SCAN+rVV10."], "in_general": "The cell is strained slightly along each independent direction, its atoms are relaxed, and the elastic constants are read from the stresses, in the ground state's own method and magnetic order. The moduli are Hill's means for a dense polycrystal at 0 K. They say how a perfect crystal gives at first, and nothing of when it yields or breaks. Our DFT code, VASP or ABINIT gives the forces and stresses, and our own scripts fit the constants to them. Outside our DFT code they also relax the atoms, and they correct VASP's stress for its cutoff."}, "notes": ["Our DFT code strained the relaxed crystal, in r²SCAN+rVV10."], "values": {"bulk_modulus_in_GPa": 37, "shear_modulus_in_GPa": 7, "Young's_modulus_in_GPa": 19}, "structure": {"cell": {"a": 3.487, "c": 5.513}, "sites": [["Tl", "2c", "1/3", "2/3", 0.25]], "relaxed_in": "r²SCAN+rVV10", "starting_structure": "a measured one from the Crystallography Open Database"}, "notes_on_the_results": {"notes": ["Elastic constants in GPa (atoms relaxed under strains of about 2%, x along a and y in the plane of a and b): C₁₁ = 42.6, C₁₂ = 34.8, C₁₃ = 30.2, C₃₃ = 59.2, C₄₄ = 8.5.", "A polycrystal, by Hill's mean: bulk modulus 37.0 GPa, shear modulus 6.7 GPa, Young's modulus 19.0 GPa, Poisson's ratio 0.41."]}, "run_times": {"this_calculation": ["Our DFT code, r²SCAN+rVV10 relaxation in a fixed cell for the elastic constants, 4 runs (2 atoms, 7,935 k-points): from 5 s (1 step) to 46 s (3 steps) on 16 vCPUs (AMD EPYC), summing to 1.7 min."]}}